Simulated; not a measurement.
{"formula": "Y3Mg3IrCuAl", "space_group": "P-6", "property": "electron–phonon coupling and superconductivity", "method": {"name": "Harmonic phonons and their coupling to the electrons by linear response in PBEsol, with spin–orbit coupling, and then the isotropic Eliashberg equations, with an assumed μ* of 0.13, the conventional value (arXiv:cond-mat/9604124), which we take at the phonons' root mean square energy", "program": "dft", "known_error": "In our tests on 11 heavy superconductors it gave 0.4 to 3.4 times the measured transition temperatures, and typically 0.8 times."}, "notes": ["The mesh of phonons stands for a supercell 11 Å wide. The electrons' smearing of 0.4 eV, with which the phonons were calculated, can hide a weak charge-density wave. For the sums over the Fermi surface, the phonons and their coupling were interpolated onto a much denser mesh.", "Spin fluctuations are left out, and if they are strong here they would lower the transition, or remove it.", "Our own script gets the gap at 0 K, which is Δ and not 2Δ, from the isotropic transition by Mitrović's fit, the coherence length from that gap, and the penetration depth from λ and the plasma energy, as means over directions for a crystal without defects.", "It's in PBEsol since we don't run r²SCAN's linear response with spin–orbit coupling."], "caution": "Some of these results are doubtful; see the notes after them.", "structure": {"cell": {"a": 7.741, "c": 3.821}, "sites": [["Y", "3j", 0.3035, 0.064, 0], ["Mg", "3k", 0.0862, 0.6604, 0.5], ["Ir", "1b", 0, 0, 0.5], ["Cu", "1c", "1/3", "2/3", 0], ["Al", "1f", "2/3", "1/3", 0.5]], "relaxed_in": "r²SCAN", "starting_structure": "a calculated one from the Open Quantum Materials Database"}, "values": {"electron_phonon_coupling_lambda": 0.43, "lambda_by_the_element_that_moves": {"Y": 0.17, "Mg": 0.08, "Ir": 0.08, "Cu": 0.06, "Al": 0.04}, "three_lowest_branches_share_of_lambda_percent": 30, "most_strongly_coupled_share_of_the_zone_that_gives_half_of_lambda_percent": 45, "superconducting_temperature_K": 0.36, "superconducting_temperature_at_other_mu_star_K": {"0.10": 0.76, "0.16": 0.14}, "superconducting_temperature_anisotropic_K": 0.43, "superconducting_temperature_by_mcmillans_formula_K": 0.44, "superconducting_temperature_by_allen_and_dynes_formula_K": 0.45, "superconducting_gap_meV": 0.055, "london_penetration_depth_nm": 78, "coherence_length_nm": 810, "sommerfeld_coefficient_with_phonon_enhancement_mJ_per_K2_per_mol_of_formula_units": 25, "states_of_both_spins_at_fermi_level_per_eV_per_atom": 0.82, "plasma_energy_eV": 3.0, "root_mean_square_fermi_speed_1e6_m_per_s": 0.3, "coupling_weighted_logarithmic_mean_phonon_energy_meV": 12, "coupling_weighted_root_mean_square_phonon_energy_meV": 17, "lambda_times_mean_square_phonon_energy_meV2": 120, "phonon_energy_below_which_half_of_lambda_lies_meV": 13, "highest_phonon_energy_meV": 35}, "ground_state": {"method": "r²SCAN", "program": "dft", "energy_above_hull_meV_per_atom": 15, "magnetic_order": "none"}, "notes_on_the_results": {"notes": ["The values aren't for the structure given, but for the one to which it relaxes again in PBEsol without spin–orbit coupling, where its volume is 2.7% smaller.", "The anisotropic transition temperature is from equations that let the gap vary over the Fermi surface, and follow the density of states away from the Fermi level. At a quarter of that temperature, the middle 90% of the states at the Fermi level have gaps of 0.049 to 0.088 meV, a spread of 63% of their mean. With a transition under 1 K, that spread is unsure, and isn't among the values.", "With an eighth of the points on the mesh for the Fermi surface, λ comes out within 1%, and the transition within 0.1 K. The density of states on the mesh for the Fermi surface is 4% below the converged one, so λ is probably about as much too low. The figure that is given for the states at the Fermi level is the converged one, and not the mesh's. The phonons' own mesh wasn't refined. At q = (0, 0, 0.5) and q = (0.5, 0, 0.5) in the reciprocal axes of the cell that is given, where a distortion would double the primitive cell, the phonons are merely interpolated, so an instability there could be missed."]}, "run_times": {"this_property": ["PBEsol single point, 2 runs (9 atoms): 12 s (54 k-points) and 23 s (637 k-points) on 4 vCPUs (Intel Xeon).", "PBEsol relaxation (9 atoms, 250 k-points, 5 steps): 31 s on 4 vCPUs (Intel Xeon).", "PBEsol relaxation (9 atoms, 637 k-points, 5 steps): 19 s on 16 vCPUs (Intel Xeon).", "PBEsol+SOC DFPT electron–phonon coupling with its ground state, Boltzmann resistivity and Eliashberg equations (9 atoms, 324 k-points, 12-point q-mesh, 6,144-point fine k- and q-mesh): 30 min on 60 vCPUs (Intel Xeon).", "Together these used 30 vCPU-hours."]}}